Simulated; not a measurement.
{"formula": "BaCa2Bi2", "space_group": "P-3m1", "property": "band gap under pressure", "method": {"name": "r²SCAN+rVV10, from cells of slightly less and more volume with the shape and atoms relaxed, at 0 K", "program": "dft", "known_error": "In our tests of r²SCAN on nine mostly stiff crystals without moments, the gap's dE/d ln V was on average 1.0 eV from the measured one and its dE/dP 7 meV per GPa, though a soft crystal's error per GPa can be many times that."}, "notes": ["The slopes leave out spin–orbit coupling, which can change them.", "The remaining notes are on the crystal's structure and ground state.", "Without spin–orbit coupling, the gap in r²SCAN+rVV10 of a compound of Pb, Bi or Po can be far wider than the real one, as it is in PbTe and Bi₂Te₃.", "With spin–orbit coupling a gap in r²SCAN+rVV10 is usually too narrow, so it needn't be nearer the real one than the gap without."], "caution": "Some of these results are doubtful; see the notes after them.", "values": {"gap_slope_with_pressure_meV_per_GPa": -32.6, "gap_slope_with_log_volume_eV": 0.98, "least_direct_gap_slope_with_log_volume_eV": null, "hydrostatic_bulk_modulus_GPa": 29.9}, "structure": {"cell": {"a": 5.243, "c": 8.428}, "sites": [["Ba", "1a", 0, 0, 0], ["Ca", "2d", "1/3", "2/3", 0.3631], ["Bi", "2d", "1/3", "2/3", 0.7525]], "relaxed_in": "r²SCAN+rVV10", "starting_structure": "a calculated one from the Open Quantum Materials Database"}, "ground_state": {"method": "r²SCAN+rVV10", "program": "dft", "energy_above_hull_meV_per_atom": 0, "band_gap_eV": 1.4, "band_gap_with_spin_orbit_eV": 1.03, "magnetic_order": "none"}, "notes_on_the_results": {"notes": ["With 2% less and more volume (steps of 0.02 in ln V), and the shape and atoms relaxed, the pressure changes by +0.62 and −0.57 GPa, which is a bulk modulus of 29.9 GPa. Each 1% of volume changes a by 0.26% and c by 0.47%.", "The r²SCAN+rVV10 gap changes by −20 meV when squeezed and by +19 meV when stretched, so dE/d ln V is 0.98 eV and dE/dP is −32.6 meV per GPa.", "The least direct gap changes by +5 meV when squeezed and by −67 meV when stretched. Those make no single slope. The squeezed side alone gives a dE/d ln V of −0.25 eV and the stretched side −3.35, and neither counts as a result.", "A slope of under 1 eV in the volume is within the method's error, so even its sign is unsure."]}, "run_times": {"this_property": ["r²SCAN+rVV10 relaxation in a fixed cell, 7 runs (5 atoms, 240 k-points): from 5 s to 12 s (both of those: 1 step) on 16 vCPUs (AMD EPYC), summing to 54 s.", "r²SCAN+rVV10 single point with band energies, 3 runs (5 atoms, 75 k-points, bands at 24 k-points): 7 to 12 s each on 4 vCPUs (AMD EPYC), summing to 27 s.", "Together these used 16 vCPU-minutes."]}}